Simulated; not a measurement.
{"formula": "Cr2Se3", "space_group": "P-31c", "property": "magnetocrystalline anisotropy and orbital moments", "method": {"name": "r²SCAN with spin–orbit coupling, in the projected form, by second variation, summed by tetrahedra, without the spins' canting", "program": "dft", "known_error": "On 20 ferromagnetic metals in our tests, given their measured structures and orders, it had the measured easy direction for 16 and the anisotropy constant within a factor of two for 10, but another order can reverse its sign. r²SCAN has no unique form for spins that can tilt. On 60 random magnets with small cells, in the DFT code but with smearing, older PAW data and coarser k-meshes, the spin–orbit part in its multicollinear form, which we trust less, differed from the projected form's by a median of 21%, and had the other sign for 6."}, "notes": ["The anisotropy is for 0 K, and includes the dipolar energy. We haven't tested the orbital moments against measurements.", "An element's sites are numbered as they come in the structure.", "The remaining notes are on the crystal's structure and ground state.", "r²SCAN can give a metal moments that are too large, or that the real one lacks, and can choose the wrong order.", "r²SCAN's large moments on Cr made several metals' volumes over 5% too large in our tests."], "caution": "Some of these results are doubtful; see the notes after them.", "values": {"anisotropy_constant_MJ_per_m3": 0.0013, "anisotropy_energy_meV_per_magnetic_atom": 0.0004, "easy_axis": "c", "direction_is_clear_of_the_k_point_error": false, "spin_magnetisation_T": 0.68, "orbital_moments_μB": {"spins along c": {"Cr2": -0.01, "Se": 0.009}, "spins along [1 −1 0]": {"Cr2": 0.006, "Se": 0.01}}}, "structure": {"cell": {"a": 6.333, "c": 11.788}, "sites": [["Cr", "2b", 0, 0, 0], ["Cr", "2c", "1/3", "2/3", 0.25], ["Cr", "4f", "1/3", "2/3", 0.5131], ["Se", "12i", 0.0155, 0.3415, 0.1191]], "relaxed_in": "r²SCAN", "starting_structure": "a calculated one from the Materials Project"}, "ground_state": {"method": "r²SCAN", "program": "dft", "energy_above_hull_meV_per_atom": 0, "magnetic_order": "ferromagnetic"}, "notes_on_the_results": {"notes": ["Spin–orbit coupling is added to the collinear state by second variation. In r²SCAN the spin moments within atomic spheres are Cr1 2.92, Cr2 3.02, Cr3 2.94, Se −0.13 μB.", "The easy axis comes out as c. Spins at right angles to it, along [1 −1 0], cost 0.0004 meV per magnetic atom more, so K = 0.0013 MJ/m³, to within about 0.0177 from the k-points and how they are summed. K is too near its error, so which direction is easier isn't settled.", "In meV per magnetic atom, the energy along [1 −1 0] less that along c is made of −0.0036 from spin–orbit coupling in second variation with smearing, +0.0064 from removing the smearing and −0.0023 from the dipolar fields between the atoms (without a sample's shape). Half the change in each element's spin–orbit energy is Cr +0.0172, Se −0.0184. That splits what two elements cause together equally between them, and would add up to the first part if second order were exact. The shares leave out what removing the smearing adds, so they are at best a rough guide to which element causes the anisotropy.", "Orbital moments are means over a site's atoms, projected on orthogonalised (Löwdin) atomic orbitals, in second variation, and positive where parallel to the atom's spin.", "The anisotropy field 2|K|/M would be 0.0047 T and the hardness 0.06, but no field, magnetic hardness or energy product is given as a value, since K's sign isn't settled.", "The elements' parts nearly cancel, so second variation may be far off a self-consistent result.", "The dipolar part is summed over the spin density of the run without spin–orbit coupling. It leaves out each atom's field on itself, taking an atom to be all the points that lie nearest to it. With touching spheres as the atoms, it would be −0.0022 meV per magnetic atom, in place of −0.0023.", "In its projected form, r²SCAN sees the spin density only along the direction that is being tested, so a tilt of the spins away from that direction has no exchange field. Symmetry lets the spins cant when they lie along some of these directions. The projected form leaves out the energy of that canting, which can exceed the whole anisotropy, and reverse its sign.", "By the DFT code's own check, second variation's spin–orbit part may be off even in sign, through terms of higher order in the coupling or too coarse a k-mesh.", "The finest k-mesh has 1,152 points. The directions' energies are summed on it by tetrahedra, which have no smearing but converge more slowly with the k-mesh. The density, the spin and orbital moments and the elements' shares have a Gaussian smearing of 0.1 eV. The PAW data and the cutoff, of 528 eV, are the defaults of the DFT code.", "The remaining notes are on the crystal's structure and ground state.", "The gap depends on the magnetic order: on the k-points of the final runs in r²SCAN, an order with opposed spins at +14.6 meV per Cr has a gap of about 0.3 eV, where the given order has none.", "The ground state's bands, in r²SCAN, touch or overlap only slightly, and that functional can close a real gap."]}, "run_times": {"this_property": ["r²SCAN single point (20 atoms, 144 k-points, spin-polarised): 28 s on 8 vCPUs (Intel Xeon).", "NumPy and SciPy, dipolar sum over the spin density: 10 s on 8 vCPUs (Intel Xeon).", "r²SCAN single point with force-theorem magnetic anisotropy, continued from the converged state (20 atoms, 144 k-points, 1,152-point k-mesh for the non-self-consistent bands, spin-polarised): 5.2 min on 8 vCPUs (Intel Xeon).", "Together these used 46 vCPU-minutes."]}}